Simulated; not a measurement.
{"material": "amorphous La₂Si₂O₇", "defect": "Y in place of La", "method": "These results are calculated by density functional theory, in the hybrid HSE06 unless a key names another functional. The film is modelled by 6 periodic cells, with no surface, which were chosen from 8 for a low energy, a wide gap and few dangling bonds. First the learned potential PET-MAD-S 1.6 quenched them from the melt at about 70 K/ps, with springs to keep hot anions from pairing. r²SCAN then aged each by keeping whichever of over 100 local disturbances lowered it, and r²SCAN+rVV10 relaxed it to zero stress. Plain r²SCAN then relaxed its atoms once more. Each site is a random La atom of a cell. The film only relaxes about the defect, and isn't melted or annealed with it, so an impurity that was there during growth may be bonded otherwise. Our plane-wave PAW DFT code relaxed each charge at fixed volume and spin, first in r²SCAN (500 eV) from distorted starts and from the neighbouring charges' structures, and then in HSE06 (450 eV) from the best of those, at Γ. Spin–orbit coupling and zero-point motion are left out. Charged cells have Kumagai and Oba's correction, and vertical levels that of Gake et al., both in our own code, with the film's dielectric constants from perturbation theory in r²SCAN, at Γ in one to three of its cells.", "known_error": "In our tests, mostly on vacancies, H and main-group guests in oxides and nitrides, a site's thermodynamic level in HSE06 moved by 0.05 eV in VASP at the same structures (root mean square), by 0.2 in a cell four times as large, and by 0.2 with 60% more starts, which moved a mean of six sites by 0.1. Most hardly moved, and a few by 1 eV or more. Those starts moved HSE06's vertical levels by 0.4 eV, and formation energies in both HSE06 and r²SCAN by 0.2, apart from two sites in Si₃N₄. Where we compared them, HSE06's gaps of such cells lay from about 1.5 eV under measured ones (SiO₂ and AlN) to about 1 over (Nb₂O₅), so whether a level near an edge is in a real film's gap isn't settled.", "check_against_measurements": "In HSE06, eleven vertical levels in amorphous oxides were 0.9 eV from measured absorption, photoemission and detrapping energies (root mean square), which misses our bar of 0.6, though an absorption also has the attraction that these leave out. The error in a change was 1.2 eV, against 2.1 for predicting none. HSE06's thermodynamic levels in two silicate glasses failed against redox potentials in melts: under 80% of pairs were in order, and changes were worse than predicting none. A melt compensates each charge and these cells don't, and the errors follow the defect's charge, by about 1 eV for each unit.", "definitions": "A level is the Fermi level at which two relaxed charges are equal in energy, whatever barrier lies between them. A vertical level keeps the atoms of its first charge, and has no attraction between electron and hole. Each method's edges are its own highest filled and lowest empty levels of the same cell with nothing added. They can be tail states, and they and the film's own traps can lie on the miscoordinated atoms that a fast quench leaves. U is the level at which a charge gains an electron less that at which it loses one. It is given only at sites where every carrier is on or beside the defect, and the spin on the Y changes in both steps with no bond between anions made or broken, so its mean needn't be the difference of the mean levels. A carrier counts as spread if under about half of it lies in a sphere of 15 atoms' volume. So small a cell can't hold a shallow, hydrogen-like state. A state with no unpaired electron is spin-restricted. Each method has its own state of each charge, which is the lowest that it found, except that one with a spread carrier has to be 0.7 eV lower to count, and one with a carrier trapped elsewhere 0.5 eV. Charges that weren't tried can be lower, as the film itself can trap further carriers. A bond is any contact within 0.45 Å of the covalent radii's sum that no third atom bridges at over 80°. Formation energies have the Fermi level at the method's own valence edge, and exchange atoms with hcp Y and double hcp La. They leave out what the glass itself gained, where undoing the defect shows a gain. If the Y held all the change, its formal valence would be the charge plus 3.", "charges_tried": ["+1", "0", "−1"], "sites": 6, "levels": [{"charges": "+1/0", "above_valence_edge_in_hse06_ev": {"mean": 0.79, "standard_deviation": 0.31, "sites": 6}, "below_conduction_edge_in_hse06_ev": {"mean": 5.04, "standard_deviation": 0.5, "sites": 6}, "above_valence_edge_by_site_in_hse06_ev": [0.38, 0.74, 0.53, 1.16, 0.9, 1.06], "above_valence_edge_where_all_carriers_are_on_or_beside_the_defect_in_hse06_ev": {"mean": 0.45, "standard_deviation": 0.1, "sites": 2}, "above_valence_edge_in_r2scan_ev": {"mean": 0.17, "standard_deviation": 0.22, "sites": 6}, "notes_on_hse06": ["At 4 of the 6 sites a carrier lies mainly on the film's atoms beyond the defect's first neighbours at charge +1, in a trap that the film has anyway or that the defect made.", "At 2 of the 6 sites the spin changes on the atoms beside the Y, and hardly on the Y itself."]}, {"charges": "0/−1", "above_valence_edge_in_hse06_ev": {"mean": 5.35, "standard_deviation": 0.32, "sites": 6}, "below_conduction_edge_in_hse06_ev": {"mean": 0.48, "standard_deviation": 0.18, "sites": 6}, "above_valence_edge_by_site_in_hse06_ev": [5.91, 5.55, 5.26, 5.26, 5.07, 5.06], "above_valence_edge_where_all_carriers_are_on_or_beside_the_defect_in_hse06_ev": {"mean": 5.73, "standard_deviation": 0.26, "sites": 2}, "above_valence_edge_in_r2scan_ev": {"mean": 4.45, "standard_deviation": 0.31, "sites": 6}, "notes_on_hse06": ["At 4 of the 6 sites a carrier lies mainly on the film's atoms beyond the defect's first neighbours at charge −1, in a trap that the film has anyway or that the defect made."]}], "vertical_levels": [{"from_charge": "+1", "to_charge": "0", "above_valence_edge_in_hse06_ev": {"mean": 2.52, "standard_deviation": 0.08, "sites": 2}, "below_conduction_edge_in_hse06_ev": {"mean": 3.53, "standard_deviation": 0.24, "sites": 2}, "above_valence_edge_by_site_in_hse06_ev": [2.46, null, 2.58, null, null, null], "notes_on_hse06": ["At 4 of the 6 sites there is no value, as a carrier lay away from the defect, the orbital nearest the gap wasn't the defect's, the changed state wasn't found on it, or a calculation failed. The mean leaves such sites out."]}, {"from_charge": "−1", "to_charge": "0", "above_valence_edge_in_hse06_ev": {"mean": 4.39, "standard_deviation": 0.34, "sites": 2}, "below_conduction_edge_in_hse06_ev": {"mean": 1.64, "standard_deviation": 0.15, "sites": 2}, "above_valence_edge_by_site_in_hse06_ev": [4.63, 4.15, null, null, null, null], "notes_on_hse06": ["At 4 of the 6 sites there is no value, as a carrier lay away from the defect, the orbital nearest the gap wasn't the defect's, the changed state wasn't found on it, or a calculation failed. The mean leaves such sites out."]}], "states_in_hse06": [{"charge": "+1", "sites_by_where_its_carriers_lie": {"some trapped elsewhere in the film": 4, "on or beside the defect": 2}, "sites_where_it_is_the_lowest_of_the_charges_tried_somewhere_in_the_gap": 6, "sites_by_unpaired_electrons": {"1": 6}, "sites_by_element_with_most_spin": {"O": 6}, "the_guests_spin_and_bonds_are_of": "the 2 of these sites with no carrier elsewhere", "spin_on_the_added_Y_where_the_state_has_unpaired_electrons": {"mean": 0.0, "standard_deviation": 0.0, "sites": 2}, "bonds_of_the_added_Y": {"O": {"mean_number": 6.0, "mean_length_angstrom": 2.3}}, "formation_energy_in_r2scan_ev": {"mean": -0.32, "standard_deviation": 0.36, "sites": 6}}, {"charge": "0", "sites_where_it_is_the_lowest_of_the_charges_tried_somewhere_in_the_gap": 6, "sites_by_unpaired_electrons": {"0": 6}, "bonds_of_the_added_Y": {"O": {"mean_number": 6.3, "mean_length_angstrom": 2.33}}, "formation_energy_in_r2scan_ev": {"mean": -0.15, "standard_deviation": 0.27, "sites": 6}}, {"charge": "−1", "sites_by_where_its_carriers_lie": {"some trapped elsewhere in the film": 4, "on or beside the defect": 2}, "sites_where_it_is_the_lowest_of_the_charges_tried_somewhere_in_the_gap": 6, "sites_by_unpaired_electrons": {"1": 6}, "sites_by_element_with_most_spin": {"La": 5, "Y": 1}, "the_guests_spin_and_bonds_are_of": "the 2 of these sites with no carrier elsewhere", "spin_on_the_added_Y_where_the_state_has_unpaired_electrons": {"mean": 0.32, "standard_deviation": 0.08, "sites": 2}, "bonds_of_the_added_Y": {"O": {"mean_number": 6.5, "mean_length_angstrom": 2.43}}, "formation_energy_in_r2scan_ev": {"mean": 4.29, "standard_deviation": 0.52, "sites": 6}}], "film": {"cells": 6, "atoms_in_a_cell": {"La": 20, "O": 70, "Si": 20}, "atoms_of_all_its_cells_by_number_of_bonds_in_r2scan": {"La": {"6": 12, "7": 42, "8": 59, "9": 7}, "O": {"2": 26, "3": 247, "4": 147}, "Si": {"4": 120}}, "density_in_r2scan_rvv10_g_per_cm3": 4.7, "static_dielectric_constant_in_r2scan": 13.55, "electronic_dielectric_constant_in_r2scan": 3.26, "gap_in_hse06_ev": 5.83, "gap_in_r2scan_ev": 4.61, "cells_found_to_trap_one_hole_stably_with_nothing_added_in_hse06": "6 of 6", "level_of_that_hole_above_valence_edge_in_hse06_ev": {"mean": 1.02, "standard_deviation": 0.19, "sites": 6}, "cells_found_to_trap_one_electron_stably_with_nothing_added_in_hse06": "6 of 6", "level_of_that_electron_above_valence_edge_in_hse06_ev": {"mean": 5.15, "standard_deviation": 0.28, "sites": 6}}, "run_times": ["a batch of r²SCAN relaxations in our DFT code, 83 runs (110 atoms): 13 to 642 s each on 16 vCPUs (AMD EPYC).", "a batch of HSE06 relaxations in our DFT code, 37 runs (110 atoms): 51 to 1,481 s each on 16 vCPUs (AMD EPYC).", "a batch of HSE06 single points in our DFT code, 3 runs (110 atoms): 45 to 108 s each on 16 vCPUs (AMD EPYC)."]}